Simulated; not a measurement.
{"formula": "Ag3Rh(PO4)2", "space_group": "C2/m", "property": "Seebeck coefficient against doping and temperature", "of": {"carriers": "holes"}, "method": {"name": "Boltzmann equation at a constant relaxation time, on HSE06's bands with spin–orbit coupling, as our own script fitted them to its levels and r²SCAN's", "program": "The DFT code and BoltzTraP2 26.3.1", "known_error": "In our only tests with gaps over 1 eV in r²SCAN, on three oxides and TiCoSb, whose gaps reach 2.2 eV, it fell short of all 14 measured coefficients, typically by a third."}, "notes": ["BoltzTraP2 interpolated the bands from 335 k-points that symmetry leaves distinct, and misses further points near the edges by about 1 meV.", "Each mass is that of one parabolic band with as many holes and the same conductivity or Seebeck coefficient.", "While one sign of carrier conducts, the coefficient depends on how the relaxation time changes with energy, and not on its length. The second set of values has scattering in proportion to the density of states, which in doped crystals missed measurements by more, nearly always falling short, and sometimes had the wrong sign.", "Doping only moves the Fermi level in the static crystal's bands, which is crude at 10²¹ per cm³. Phonon drag and polarons are left out, and whether the crystal can be so doped or so heated isn't calculated.", "The remaining notes are on the crystal's structure and ground state.", "r²SCAN puts Cu's and Ag's filled d levels too high, so such a compound's gap is typically 0.8 to 1.5 eV too narrow, and can close."], "caution": "Some of these results are doubtful; see the notes after them.", "values": {"net_doping_per_cm3": [1e+18, 1e+19, 1e+20, 1e+21], "seebeck_coefficient_microvolt_per_K": {"300 K": [658, 460, 265, 102], "600 K": [746, 548, 351, 165], "900 K": [790, 592, 394, 200]}, "seebeck_coefficient_with_scattering_by_density_of_states_microvolt_per_K": {"300 K": [621, 423, 231, 48], "600 K": [693, 495, 297, 107], "900 K": [739, 541, 343, 151]}, "seebeck_coefficient_by_axis_microvolt_per_K": {"best conducting": {"300 K": [659, 460, 264, 115], "600 K": [757, 559, 362, 177], "900 K": [800, 602, 404, 209]}, "second": {"300 K": [660, 462, 267, 86], "600 K": [732, 533, 336, 146], "900 K": [773, 574, 376, 182]}, "third": {"300 K": [611, 413, 227, 189], "600 K": [781, 583, 390, 213], "900 K": [855, 657, 460, 270]}}, "conductivity_over_relaxation_time_1e18_per_ohm_m_s": {"300 K": [0.01, 0.1, 0.99, 9.6], "600 K": [0.009, 0.09, 0.89, 8.3], "900 K": [0.0076, 0.076, 0.75, 7.0]}, "conductivity_over_relaxation_time_by_axis_1e18_per_ohm_m_s": {"best conducting": {"300 K": [0.015, 0.15, 1.5, 14], "600 K": [0.014, 0.14, 1.4, 13], "900 K": [0.012, 0.12, 1.2, 12]}, "second": {"300 K": [0.015, 0.15, 1.4, 14], "600 K": [0.012, 0.12, 1.2, 11], "900 K": [0.0097, 0.097, 0.96, 8.6]}, "third": {"300 K": [0.0007, 0.0069, 0.062, 0.52], "600 K": [0.00062, 0.0062, 0.062, 0.66], "900 K": [0.00066, 0.0067, 0.067, 0.68]}}, "fermi_level_below_the_valence_band_top_eV": {"300 K": [-0.14, -0.08, -0.01, 0.09], "600 K": [-0.33, -0.21, -0.08, 0.06], "900 K": [-0.54, -0.36, -0.18, 0.01]}, "conductivity_mass_in_electron_masses": {"300 K": [2.8, 2.8, 2.8, 2.9], "600 K": [3.1, 3.1, 3.2, 3.4], "900 K": [3.7, 3.7, 3.7, 4.0]}, "seebeck_mass_in_electron_masses": {"300 K": [3.6, 3.6, 3.6, 3.7], "600 K": [3.5, 3.5, 3.5, 3.5], "900 K": [3.3, 3.3, 3.3, 3.2]}, "highest_power_factor_over_relaxation_time_1e10_W_per_m_K2_s": {"300 K": 10, "600 K": 23, "900 K": 28}, "doping_at_that_power_factor_per_cm3": {"300 K": 1e+21, "600 K": 1e+21, "900 K": 1e+21}, "seebeck_coefficient_at_that_power_factor_microvolt_per_K": {"300 K": 102, "600 K": 165, "900 K": 200}, "gap_of_these_bands_eV": 2.96}, "structure": {"cell": {"a": 8.481, "b": 5.378, "c": 7.307, "beta": 93.42}, "sites": [["Ag", "2a", 0, 0, 0], ["Ag", "4i", 0.3262, 0, 0.826], ["Rh", "2c", 0, 0, 0.5], ["P", "4i", 0.3409, 0, 0.3074], ["O", "4i", 0.238, 0, 0.4714], ["O", "4i", 0.2447, 0, 0.1229], ["O", "8j", 0.0481, 0.2673, 0.6936]], "relaxed_in": "r²SCAN", "starting_structure": "a guess, made by putting other elements into another crystal's structure, and relaxing or resizing it with learned potentials"}, "ground_state": {"method": "r²SCAN", "program": "dft", "energy_above_hull_meV_per_atom": 2, "magnetic_order": "none"}, "notes_on_the_results": {"notes": ["The bands are r²SCAN's, corrected by a fit to HSE06's own levels at 41 k-points. Near the edges the fit misses a point that is left out of it by about 5 meV, on average.", "The bands have a gap of 2.96 eV, against a gap of 1.58 eV in r²SCAN with spin–orbit coupling.", "Within 0.3 eV of their top, the valence bands have maxima at the zone-boundary point k = (1, 0, 0) (one valley), at the zone-boundary point k = (0.5, 0.5, 0) (one valley, 0.14 eV lower) and at a point near k = (0, 0.69, 0) (2 valleys, 0.30 eV lower). Here k is in the reciprocal axes of the conventional cell. Valleys with a barrier of under 15 meV between them count as one.", "The values without an axis are for grains of all orientations side by side. In so low a symmetry the axes are the conductivity's principal ones, which are found anew at each doping and temperature. It can conduct under 5% as well along the third as it does at best, so the coefficient there is of little use.", "The highest power factor is sought among the dopings of 10¹⁷ to 10²¹ per cm³ that give the coefficient the carriers' own sign, and leave the Fermi level within 0.5 eV of the gap. At 300, 600 and 900 K it is still rising at one of those limits."]}, "run_times": {"this_property": ["r²SCAN+SOC single point with band energies, 8 runs (14 atoms, 64 k-points): from 7 s (bands at 11 k-points) to 28 s (bands at 82 k-points) on 16 vCPUs (AMD EPYC), summing to 2.2 min.", "Gaussian-process model of a hybrid's correction to the bands, 3 runs: 2 s each on 4 vCPUs (AMD EPYC), summing to 6 s.", "HSE06+SOC single point with band energies, 2 runs (14 atoms, 24 k-points, light settings): 54 s (bands at 18 k-points) and 67 s (bands at 12 k-points) on 16 vCPUs (AMD EPYC).", "BoltzTraP2, band interpolation and Boltzmann transport (14 atoms, 9 bands, 335 irreducible k-points): 8 s on 4 vCPUs (AMD EPYC).", "BoltzTraP2, band interpolation and search for valleys (14 atoms, 9 bands, 335 irreducible k-points): 5 s on 4 vCPUs (AMD EPYC).", "Together these used 70 vCPU-minutes."]}}